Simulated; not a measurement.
{"formula": "Ba3Si2B6O16", "space_group": "P-1", "property": "relaxed structure and formation energy", "method": {"name": "r²SCAN", "program": "dft", "known_error": "On oxides and halides in our tests, it missed measured formation enthalpies by 0.07 eV per atom and volumes by 1% on average. Its competing phases and elements may have used any of our builds. Put on one zero, their energies agreed within 0.13 meV per atom in nine of ten, but about one magnetic run in fifty ended in another state."}, "notes": ["A learned potential took the relaxation's first steps, and DFT finished it. No distortion of lower symmetry was looked for, except any that an order of spins or orbitals brings, so the crystal may be unstable against one.", "The hull is built from a list of measured and predicted phases of these elements, in the same method. Most of those were relaxed by a learned potential and then loosely by DFT, which in a few left the potential's cell as it was.", "A label such as Ba1 counts that element's sites, in the structure's order.", "The formation energy is relative to bcc Ba, diamond Si, α-rhombohedral B and O₂ molecules.", "Our list of phases has no other structure of this formula, so none was compared.", "The gap in r²SCAN is typically 20 to 30% too narrow, by our tests."], "values": {"formation_energy_eV_per_atom": -2.967, "energy_above_hull_meV_per_atom": 0, "cohesive_energy_eV_per_atom": 6.6, "band_gap_eV": 6.25, "gap_is_direct": false, "least_direct_gap_eV": 6.34, "density_g_per_cm3": 4.22, "volume_Å3_per_atom": 11.49, "magnetic_order": "none", "dimensions_of_bonding": 3, "is_polar": false, "nearest_neighbours_Å": {"B–O": 1.33, "Si–O": 1.62, "Ba–O": 2.68}, "neighbours": {"Ba1": "8 O at 2.68 to 2.90 Å [2 more O at 3.29 Å]", "Ba2": "11 O at 2.69 to 3.18 Å [1 more O at 3.43 Å]", "Si": "4 O (2 at 1.62, 1 at 1.63 and 1 at 1.64 Å) [SiO₄ tetrahedron, angles 104 to 114°]", "B1 and B3": "4 O at 1.44 to 1.51 Å", "B2": "3 O (1 at 1.33, 1 at 1.39 and 1 at 1.41 Å)", "O1, O3 and O8": "1 B at 1.49 to 1.51 Å, 1 Si at 1.62 to 1.64 Å (B–O–Si 123 to 143°) and 2 Ba at 2.90 to 3.12 Å", "O2": "1 B at 1.33 Å and 3 Ba (1 at 2.68, 1 at 2.69 and 1 at 2.75 Å)", "O4": "1 B at 1.47 Å, 1 Si at 1.62 Å (B–O–Si 131°) and 1 Ba at 2.82 Å", "O5": "2 B at 1.41 and 1.48 Å (119° apart) and 2 Ba at 2.85 and 3.18 Å", "O6": "2 B at 1.44 and 1.45 Å (128° apart) and 1 Ba at 2.76 Å", "O7": "2 B at 1.39 and 1.48 Å (126° apart) and 2 Ba at 2.74 and 2.82 Å"}, "shortest_distances_of_other_pairs_Å": {"Ba–B": 3.18, "Ba–Si": 3.61, "Si–Si": 3.66}, "lowest_mixture_of_other_formulas": [{"formula": "BaB2O4", "space_group": "P2_1/c", "share_of_atoms": 0.518, "formation_energy_eV_per_atom": -2.903, "structure_is_from": "our own calculations"}, {"formula": "BaSi2B2O8", "space_group": "Pnma", "share_of_atoms": 0.481, "formation_energy_eV_per_atom": -2.998, "structure_is_from": "the Materials Project"}], "energy_above_that_mixture_meV_per_atom": -18}, "measured": ["Measured at 298 K: a = 5.041 Å, b = 7.560 Å, c = 8.537 Å, α = 77.15°, β = 77.84° and γ = 87.41° (Heyward et al., Journal of Solid State Chemistry, 2013; COD 1562611). The relaxed volume is 0.1% larger. In the measured cell, the relaxed fractional coordinates put every atom within 0.04 Å of its measured place.", "Measured: volume 11.49 Å³/atom (298 K, diffraction)."], "structure": {"cell": {"a": 5.032, "b": 7.572, "c": 8.547, "alpha": 77.17, "beta": 77.73, "gamma": 87.36}, "sites": [["Ba", "1a", 0, 0, 0], ["Ba", "2i", 0.1211, 0.5798, 0.7341], ["Si", "2i", 0.2589, 0.1738, 0.5595], ["B", "2i", 0.3167, 0.7597, 0.296], ["B", "2i", 0.469, 0.3047, 0.9755], ["B", "2i", 0.4787, 0.0916, 0.253], ["O", "2i", 0.0287, 0.7267, 0.3888], ["O", "2i", 0.2003, 0.3242, 0.9943], ["O", "2i", 0.2786, 0.972, 0.6724], ["O", "2i", 0.2847, 0.1783, 0.3665], ["O", "2i", 0.3551, 0.6391, 0.1784], ["O", "2i", 0.3655, 0.9451, 0.2048], ["O", "2i", 0.4041, 0.7715, 0.8954], ["O", "2i", 0.4987, 0.7057, 0.4147]], "relaxed_in": "r²SCAN", "before_relaxation": {"source": "a measured one from the Crystallography Open Database", "space_group": "P-1", "cell": {"a": 5.041, "b": 7.56, "c": 8.537, "alpha": 77.15, "beta": 77.84, "gamma": 87.41}, "sites": [["Ba", "1a", 0, 0, 0], ["Ba", "2i", 0.1207, 0.5804, 0.7334], ["Si", "2i", 0.2585, 0.174, 0.5594], ["B", "2i", 0.3189, 0.76, 0.2971], ["B", "2i", 0.4674, 0.3057, 0.9792], ["B", "2i", 0.4793, 0.0911, 0.254], ["O", "2i", 0.0289, 0.7258, 0.3891], ["O", "2i", 0.2008, 0.3228, 0.9944], ["O", "2i", 0.2786, 0.9732, 0.6711], ["O", "2i", 0.2854, 0.1784, 0.3669], ["O", "2i", 0.3543, 0.6375, 0.1787], ["O", "2i", 0.3641, 0.9451, 0.205], ["O", "2i", 0.4033, 0.772, 0.895], ["O", "2i", 0.4984, 0.7058, 0.416]]}}, "notes_on_the_results": {"notes": ["Through its 8 O, Ba1 shares faces with 2 Ba, edges with 2 B, and corners with 2 Ba, 2 Si and 8 B. Through its 11 O, Ba2 shares a face with 1 Ba, edges with 3 Ba, 2 Si and 5 B, and corners with 3 Ba, 2 Si and 4 B. Through its 4 O, Si shares edges with 2 Ba, and corners with 3 Ba and 4 B. Through its 4 O, B1 shares edges with 3 Ba, and corners with 1 Ba, 2 Si and 2 B (B–O–B 119 to 128°). Through its 3 O, B2 shares an edge with 1 Ba, and corners with 5 Ba and 2 B (B–O–B 119 to 126°). Through its 4 O, B3 shares edges with 2 Ba, and corners with 2 Ba, 2 Si and 2 B (B–O–B 126 to 128°).", "The BaB₂O₄ in the mixture lies 8 meV per atom below a measured form, which is in space group R3c (COD 2015570).", "The relaxed crystal is itself among the listed phases, one from the Materials Project, and the Materials Project or the COD lists a sample in its space group.", "No moments survive from a start with parallel spins.", "The band gap is indirect, from the zone-boundary point k = (0, 0, 0.5) to Γ. The least direct gap lies at Γ. Here k is in the reciprocal axes of the conventional cell."]}, "run_times": {"relaxation_and_ground_state": ["The learned potential PET-MAD, first guess at the structure, which DFT may not use (27 atoms): 27 s on 4 vCPUs (Intel Xeon).", "r²SCAN single point, 2 runs (27 atoms): 12 s (36 k-points, spin-polarised) and 14 s (140 k-points) on 16 vCPUs (AMD EPYC).", "r²SCAN relaxation (27 atoms, 36 k-points, 5 steps): 10 s on 16 vCPUs (AMD EPYC).", "r²SCAN single point with band energies, 2 runs (27 atoms, 36 k-points): 9 s (bands at 29 k-points) and 10 s (bands at 116 k-points) on 16 vCPUs (AMD EPYC).", "Together these used 16 vCPU-minutes."]}}